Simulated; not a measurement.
{"formula": "Ta7Nb2Rh2", "space_group": "P-1", "property": "electric field gradients and quadrupole couplings", "method": {"name": "r²SCAN", "program": "dft", "known_error": "In our tests on 74 crystals, 83 quadrupole couplings of various elements lay typically 10% from the measured ones, and within 25% four times in five, though small ones can be far off."}, "notes": ["The gradients are for atoms at rest. Vzz is the tensor's principal value of largest size. A coupling is the size of eQVzz/h, for the isotope's tabulated quadrupole moment Q (Stone, IAEA, INDC(NDS)-0833, 2021). A site's number counts its element's sites in the structure's order.", "Spin–orbit coupling is left out, which can move the gradients at and beside Ta. In our tests it moved some heavy elements' by next to nothing, and Bi's in Bi₂Se₃ by over half."], "caution": "Some of these results are doubtful; see the notes after them.", "values": {"sites": {"Ta1": {"Vzz_1e21_V_per_m2": 21.3, "asymmetry": 0.11, "isotope": "181Ta", "quadrupole_coupling_size_MHz": 1636, "highest_NQR_line_MHz": 350}, "Ta2": {"Vzz_1e21_V_per_m2": -13.2, "asymmetry": 0.38, "isotope": "181Ta", "quadrupole_coupling_size_MHz": 1014, "highest_NQR_line_MHz": 214}, "Ta3": {"Vzz_1e21_V_per_m2": 5.36, "asymmetry": 0.62, "isotope": "181Ta", "quadrupole_coupling_size_MHz": 411, "highest_NQR_line_MHz": 84.5}, "Ta4": {"Vzz_1e21_V_per_m2": 10.4, "asymmetry": 0.34, "isotope": "181Ta", "quadrupole_coupling_size_MHz": 796, "highest_NQR_line_MHz": 169}, "Nb": {"Vzz_1e21_V_per_m2": -4.52, "asymmetry": 0.18, "Vzz_axis": "at 62° to its shortest bond (to Ta)", "isotope": "93Nb", "quadrupole_coupling_size_MHz": 35.0, "highest_NQR_line_MHz": 5.81}, "Rh": {"Vzz_1e21_V_per_m2": -1.36, "asymmetry": 0.83}}}, "structure": {"cell": {"a": 5.401, "b": 5.402, "c": 7.075, "alpha": 69.47, "beta": 77.23, "gamma": 84.02}, "sites": [["Ta", "1a", 0, 0, 0], ["Ta", "2i", 0.1896, 0.9153, 0.3618], ["Ta", "2i", 0.2735, 0.3601, 0.5425], ["Ta", "2i", 0.4528, 0.2736, 0.913], ["Nb", "2i", 0.3535, 0.8163, 0.732], ["Rh", "2i", 0.0971, 0.4552, 0.1931]], "relaxed_in": "r²SCAN", "starting_structure": "a calculated one from the Alexandria database"}, "ground_state": {"method": "r²SCAN", "program": "dft", "energy_above_hull_meV_per_atom": 80, "magnetic_order": "none"}, "notes_on_the_results": {"notes": ["By Löwdin's projections, Nb's d orbitals hold 4.49 electrons, and dxy + dx²−y² − (dxz + dyz)/2 − dz² is +0.06, with z along the axis of Vzz. These counts move charge from anions to cations, so they compare only between sites with like neighbours, and to about 0.03 electron. A positive imbalance makes Vzz more positive, but uneven p orbitals, which aren't counted, often outweigh it.", "At Ta1, Ta2, Ta3, Ta4 and Rh, a coarser mesh of k-points may change the gradient by up to a quarter, or by 0.04 × 10²¹ V/m² where it is small.", "Where the asymmetry is near 1, Vzz's sign and axis say little."]}, "run_times": {"this_property": ["r²SCAN single point with electric field gradients, 2 runs (11 atoms): 22 s (486 k-points) and 73 s (1,120 k-points) on 16 vCPUs (Intel Xeon).", "r²SCAN single point (11 atoms, 486 k-points): 41 s on 16 vCPUs (Intel Xeon).", "Together these used 36 vCPU-minutes."]}}